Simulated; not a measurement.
{"formula": "CoAs2", "space_group": "P2_1/c", "property": "self-trapping of a carrier as a small polaron", "of": {"carrier": "electron"}, "method": {"name": "r²SCAN supercell at one k-point, searched from several distortions in PBEsol, with the carrier's self-interaction avoided by taking its energy from an orbital of the distorted, neutral cell and its forces from a run with a twentieth of it, and corrected for the cell's size", "program": "VASP 6.6.1, with our DFT code for the permittivities, and pydefect 0.10.1 for the correction", "known_error": "In 34 cases in oxides and halides, of which only three were free holes, it agreed with measurement on whether a carrier traps itself."}, "caution": "Some of these results are doubtful; see the notes after them.", "structure": {"cell": {"a": 5.886, "b": 5.847, "c": 5.937, "beta": 115.78}, "sites": [["Co", "4e", 0.2286, 0.0012, 0.2157], ["As", "4e", 0.1571, 0.1344, 0.8259], ["As", "4e", 0.3459, 0.6324, 0.1335]], "relaxed_in": "r²SCAN", "starting_structure": "a measured one from the Crystallography Open Database"}, "values": {"trapping_energy_eV": null}, "ground_state": {"method": "r²SCAN", "program": "our DFT code", "energy_above_hull_meV_per_atom": 0, "magnetic_order": "none"}, "notes_on_the_results": {"notes": ["The supercell has 72 atoms, and its images lie 10.7 Å apart. In that cell, at one mean-value k-point, away from Γ, VASP relaxed two starting distortions with PBEsol, in which none gave a state that counts as trapped, and then the likeliest of them with r²SCAN. In r²SCAN, at that k-point, the undistorted cell's lowest empty orbital is 77% on Co and 23% on As, counting only what lies within spheres about the atoms, which would miss much of it if it is s-like. The electron's level is the energy of the lowest empty orbital of the distorted, neutral cell.", "Self-trapping energy: not settled, since from one starting structure its level reached the other band edge, which a semilocal gap puts too near, and the method can't follow it there.", "No starting structure that finished left the electron localised.", "The remaining notes are on the crystal's structure and ground state.", "In r²SCAN, a gap as narrow as this crystal's is often half the real one, or less."]}, "run_times": {"this_property": ["Our DFT code, r²SCAN single point (12 atoms, 48 k-points): 10 s on 4 vCPUs (AMD EPYC).", "Our DFT code, r²SCAN DFPT permittivity and Born charges with their ground state (12 atoms, 48 k-points): 5.2 min on 16 vCPUs (AMD EPYC).", "Our DFT code, r²SCAN DFPT Γ-point phonons with their ground state (12 atoms, 48 k-points): 21 min on 16 vCPUs (AMD EPYC)."]}}